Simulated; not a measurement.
{"series": "TiHF3* → TiF3* + H*, on the clean faces of conductors", "what_changes": "the face", "about": "These values are gathered from the members' own records, and the series may have further members that aren't given here. A pair of members is compared in the methods that have both. The methods disagree on it if two put it in opposite orders, each by more than any stated margin, and it's otherwise too close to tell if one is within that margin. Signs are counted likewise. A percentage is null where the mean size is within the margin. Agreement between methods doesn't show that they're right.", "quantities": [{"quantity": "the reaction's energy, in eV", "methods_and_checks": ["Plane-wave PAW DFT. rev-vdW-DF2 made the structures and vibrations, from starts that learned potentials proposed, and r²SCAN+rVV10, optB88-vdW and RPBE are single points on those structures. optB88-vdW is close kin to rev-vdW-DF2, so their agreement shows little, and RPBE has no dispersion, so it binds large fragments too weakly. A star marks what is adsorbed. Each fragment is alone in its cell on a clean face, where a film that grows is crowded and rough. Energies are electronic, with no zero-point energy unless they say so. Against 9 binding energies of H, O and small molecules on Ru, Rh and Ir, derived from measurements, the mean absolute error was 0.33 eV (29% of the mean size) in rev-vdW-DF2, 0.49 (43%) in r²SCAN+rVV10, 0.33 (29%) in optB88-vdW and 0.29 (25%) in RPBE. In rev-vdW-DF2, all of them were too strong. RPBE's error is mostly that of NH₃ and two alkanes, which it binds too weakly or not at all. In rev-vdW-DF2, 7 differences between them of over 0.2 eV (0.61 on average) were 25% off, and 100% had the right sign. So rev-vdW-DF2 missed our pass mark (0.2 eV and 25%, with differences under 50% off and 85% right in sign). Trends between faces are barely tested. No measured case had a halogen, a precursor or a large ligand, or was on Mo or a compound. In all 26 whole reactions that were checked against tabulated enthalpies (of metal halides, carbonyls and RuO₄), all four methods put the way from the gaseous precursor to the film too far uphill, by a mean 1.6 to 1.9 eV a molecule (47% to 57% of the mean size). Their spread doesn't show this error, and how it's shared among the steps is unknown."], "members": [{"member": "Al₃Ti(110)", "note": "TiF3* has a moment in r²SCAN+rVV10 that differs from rev-vdW-DF2's by over 2 μB, so that energy may include the slab's own magnetism.", "rev-vdW-DF2": 0.52, "r²SCAN+rVV10": 0.43, "optB88-vdW": 0.55, "RPBE": 0.53}, {"member": "γ-TiAl(110)", "note": "TiF3* has a moment, but r²SCAN+rVV10 would make the whole slab a magnet. So that method ran without spin, and its energy includes rev-vdW-DF2's change with spin, of -0.01 eV. TiF3* has a moment in RPBE that differs from rev-vdW-DF2's by over 2 μB, so that energy may include the slab's own magnetism.", "rev-vdW-DF2": 0.08, "r²SCAN+rVV10": 0.12, "optB88-vdW": 0.13, "RPBE": 0.1}], "agreement": {"margin": 0.05, "all methods but RPBE": {"on_each_member's_sign": {"agree": 2, "disagree": 0}, "on_each_pair's_order": {"agree": 1, "disagree": 0}}, "all methods": {"on_each_member's_sign": {"agree": 2, "disagree": 0}, "on_each_pair's_order": {"agree": 1, "disagree": 0}}, "r²SCAN+rVV10 against rev-vdW-DF2": {"on_each_member's_sign": {"agree": 2, "disagree": 0}, "on_each_pair's_order": {"agree": 1, "disagree": 0}, "mean_difference": -0.025, "mean_absolute_difference_as_percent_of_the_mean_size": 21.7, "mean_absolute_difference_in_changes_between_members_as_percent_of_their_mean_size": 29.5}, "optB88-vdW against rev-vdW-DF2": {"on_each_member's_sign": {"agree": 2, "disagree": 0}, "on_each_pair's_order": {"agree": 1, "disagree": 0}, "mean_difference": 0.04, "mean_absolute_difference_as_percent_of_the_mean_size": 13.3, "mean_absolute_difference_in_changes_between_members_as_percent_of_their_mean_size": 4.5}, "RPBE against rev-vdW-DF2": {"on_each_member's_sign": {"agree": 2, "disagree": 0}, "on_each_pair's_order": {"agree": 1, "disagree": 0}, "mean_difference": 0.015, "mean_absolute_difference_as_percent_of_the_mean_size": 5.0, "mean_absolute_difference_in_changes_between_members_as_percent_of_their_mean_size": 2.3}}}, {"quantity": "the barrier, as the rise from the reactants to the highest of them, the top and the products, in eV", "methods_and_checks": ["Plane-wave PAW DFT. rev-vdW-DF2 made the structures and vibrations, from starts that learned potentials proposed, and r²SCAN+rVV10, optB88-vdW and RPBE are single points on those structures. optB88-vdW is close kin to rev-vdW-DF2, so their agreement shows little, and RPBE has no dispersion, so it binds large fragments too weakly. A star marks what is adsorbed. Each fragment is alone in its cell on a clean face, where a film that grows is crowded and rough. Energies are electronic, with no zero-point energy unless they say so. Against 15 barriers of small molecules on Ru, Rh, Ir and NiAl, derived from measurements (three are those of functionals that match molecular beams, one of them RPBE), the mean absolute error was 0.41 eV (46% of the mean size) in rev-vdW-DF2, 0.50 (55%) in r²SCAN+rVV10, 0.35 (39%) in optB88-vdW and 0.16 (18%) in RPBE. On average rev-vdW-DF2 put the 7 from the gas 0.56 eV (77%) too low, the 5 splittings on the surface 0.29 eV (31%) too low and the 3 recombinations 0.28 eV (22%) too high. In rev-vdW-DF2, 29 differences between them of over 0.2 eV (0.87 on average) were 58% off, and 86% had the right sign. So rev-vdW-DF2 missed our pass mark (0.2 eV and 25%, with differences under 50% off and 85% right in sign). RPBE met it. Trends between faces are barely tested. No measured case had a halogen, a precursor or a large ligand, or was on Mo or a silicide. In all 26 whole reactions that were checked against tabulated enthalpies (of metal halides, carbonyls and RuO₄), all four methods put the way from the gaseous precursor to the film too far uphill, by a mean 1.6 to 1.9 eV a molecule (47% to 57% of the mean size). Their spread doesn't show this error, and how it's shared among the steps is unknown."], "members": [{"member": "Al₃Ti(110)", "note": "TiF3* has a moment in r²SCAN+rVV10 that differs from rev-vdW-DF2's by over 2 μB, so that energy may include the slab's own magnetism.", "rev-vdW-DF2": 0.87, "r²SCAN+rVV10": 0.94, "optB88-vdW": 0.89, "RPBE": 0.83}, {"member": "γ-TiAl(110)", "note": "The saddle's mode hardly changes the reacting Ti–H distance, so it's mainly another motion, such as a turn, a slide or an approach to the slab. TiF3* has a moment, but r²SCAN+rVV10 would make the whole slab a magnet. So that method ran without spin, and its energy includes rev-vdW-DF2's change with spin, of -0.01 eV. TiF3* has a moment in RPBE that differs from rev-vdW-DF2's by over 2 μB, so that energy may include the slab's own magnetism.", "rev-vdW-DF2": 0.49, "r²SCAN+rVV10": 0.58, "optB88-vdW": 0.57, "RPBE": 0.49}], "agreement": {"margin": 0.05, "all methods but RPBE": {"on_each_member's_sign": {"agree": 2, "disagree": 0}, "on_each_pair's_order": {"agree": 1, "disagree": 0}}, "all methods": {"on_each_member's_sign": {"agree": 2, "disagree": 0}, "on_each_pair's_order": {"agree": 1, "disagree": 0}}, "r²SCAN+rVV10 against rev-vdW-DF2": {"on_each_member's_sign": {"agree": 2, "disagree": 0}, "on_each_pair's_order": {"agree": 1, "disagree": 0}, "mean_difference": 0.08, "mean_absolute_difference_as_percent_of_the_mean_size": 11.8, "mean_absolute_difference_in_changes_between_members_as_percent_of_their_mean_size": 5.3}, "optB88-vdW against rev-vdW-DF2": {"on_each_member's_sign": {"agree": 2, "disagree": 0}, "on_each_pair's_order": {"agree": 1, "disagree": 0}, "mean_difference": 0.05, "mean_absolute_difference_as_percent_of_the_mean_size": 7.4, "mean_absolute_difference_in_changes_between_members_as_percent_of_their_mean_size": 15.8}, "RPBE against rev-vdW-DF2": {"on_each_member's_sign": {"agree": 2, "disagree": 0}, "on_each_pair's_order": {"agree": 1, "disagree": 0}, "mean_difference": -0.02, "mean_absolute_difference_as_percent_of_the_mean_size": 2.9, "mean_absolute_difference_in_changes_between_members_as_percent_of_their_mean_size": 10.5}}}]}